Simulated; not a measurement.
{"formula": "C8H12BrNO3", "space_group": "P1", "property": "relaxed structure and formation energy", "method": {"name": "r²SCAN+rVV10", "program": "dft", "known_error": "On molecular and organic crystals with hydrogen in our tests, none with a Hubbard U, it put 14 formation energies 0.1 eV per atom below their measured enthalpies, and made volumes 5% too small, on average. Its competing phases and elements may have used any of our builds. Put on one zero, their energies agreed within 0.13 meV per atom in nine of ten, but about one magnetic run in fifty ended in another state."}, "notes": ["The hull is built from a list of measured and predicted phases of these elements, in the same method. Most of those were relaxed by a learned potential and then loosely by DFT, which in a few left the potential's cell as it was.", "The formation energy leaves out zero-point energy, which matters with so much hydrogen.", "The cohesive energy is relative to free atoms, and not to free molecules.", "An organic compound can lie far above the hull and still keep, since its bonds change only over high barriers.", "The groups are judged by their atoms' distances, and leave out bonds to metals.", "A label such as C1 counts that element's sites, in the structure's order.", "The formation energy is relative to graphite, H₂ molecules, O₂ molecules, N₂ molecules and solid Br₂.", "Our list of phases has no other structure of this formula, so none was compared.", "In a crystal of molecules, the gap in r²SCAN+rVV10 was typically 35 to 45% narrower than by G₀W₀ in our tests."], "structure": {"cell": {"a": 5.573, "b": 7.359, "c": 12.335, "alpha": 101.53, "beta": 102.06, "gamma": 103.22}, "sites": [["C", "1a", 0, 0, 0], ["C", "1a", -0.0093, 0.4763, 0.6707], ["C", "1a", 0.0681, 0.4826, 0.3929], ["C", "1a", 0.1181, 0.4223, 0.5048], ["C", "1a", 0.1178, 0.104, 0.1235], ["C", "1a", 0.1264, 0.6966, 0.4044], ["C", "1a", 0.1846, 0.4248, 0.7567], ["C", "1a", 0.5233, 0.0228, 0.7862], ["C", "1a", 0.5635, 0.8484, 0.176], ["C", "1a", 0.6246, 0.2937, 0.9662], ["C", "1a", 0.659, 0.1013, 0.9129], ["C", "1a", 0.6874, 0.2689, 0.3936], ["C", "1a", 0.7477, 0.8626, 0.001], ["C", "1a", 0.7838, 0.8441, 0.1237], ["C", "1a", 0.8518, 0.6058, 0.7261], ["C", "1a", 0.8799, 0.2562, 0.4929], ["H", "1a", -0.0122, 0.7415, 0.7798], ["H", "1a", 0.0355, 0.7669, 0.4636], ["H", "1a", 0.0804, 0.7303, 0.3223], ["H", "1a", 0.0885, 0.3412, 0.807], ["H", "1a", 0.1286, 0.9275, 0.9651], ["H", "1a", 0.1641, 0.4159, 0.3341], ["H", "1a", 0.2879, 0.3384, 0.7124], ["H", "1a", 0.286, 0.228, 0.1599], ["H", "1a", 0.2975, 0.3831, 0.5227], ["H", "1a", 0.3208, 0.5566, 0.8151], ["H", "1a", 0.3211, 0.0165, 0.772], ["H", "1a", 0.4218, 0.2832, 0.9538], ["H", "1a", 0.4857, 0.1905, 0.3646], ["H", "1a", 0.4956, 0.9739, 0.1693], ["H", "1a", 0.5387, 0.8778, 0.7543], ["H", "1a", 0.6077, 0.1153, 0.737], ["H", "1a", 0.6105, 0.8374, 0.264], ["H", "1a", 0.7061, 0.4015, 0.9247], ["H", "1a", 0.6942, 0.7224, 0.9385], ["H", "1a", 0.7185, 0.3397, 0.0581], ["H", "1a", 0.7139, 0.6357, 0.6601], ["H", "1a", 0.751, 0.5339, 0.7795], ["H", "1a", 0.8471, 0.7167, 0.1326], ["H", "1a", 0.9167, 0.115, 0.4807], ["O", "1a", 0.0703, 0.0579, 0.2992], ["O", "1a", 0.1097, 0.569, 0.5969], ["O", "1a", 0.5692, 0.9677, 0.9759], ["O", "1a", 0.675, 0.4343, 0.2521], ["O", "1a", 0.8069, 0.3029, 0.5971], ["O", "1a", 0.9266, 0.1161, 0.9275], ["N", "1a", 0.0072, 0.0177, 0.19], ["N", "1a", 0.7854, 0.3907, 0.3405], ["Br", "1a", 0.2759, 0.6212, 0.0914], ["Br", "1a", 0.494, 0.8123, 0.4705]], "relaxed_in": "r²SCAN+rVV10", "before_relaxation": {"source": "a measured one from the Crystallography Open Database", "space_group": "P1", "cell": {"a": 5.728, "b": 7.539, "c": 12.555, "alpha": 101.71, "beta": 101.84, "gamma": 104.28}, "sites": [["C", "1a", 0, 0, 0], ["C", "1a", 0.0003, 0.4665, 0.6662], ["C", "1a", 0.0643, 0.4838, 0.393], ["C", "1a", 0.1161, 0.4179, 0.5], ["C", "1a", 0.1204, 0.0964, 0.1208], ["C", "1a", 0.1214, 0.6942, 0.4093], ["C", "1a", 0.174, 0.4079, 0.7475], ["C", "1a", 0.5419, 0.0197, 0.7921], ["C", "1a", 0.577, 0.8473, 0.174], ["C", "1a", 0.6306, 0.284, 0.9664], ["C", "1a", 0.6729, 0.0991, 0.9173], ["C", "1a", 0.6911, 0.2723, 0.394], ["C", "1a", 0.7526, 0.8658, 0.001], ["C", "1a", 0.7905, 0.8449, 0.1217], ["C", "1a", 0.8774, 0.5918, 0.7245], ["C", "1a", 0.8778, 0.2569, 0.4887], ["H", "1a", 0.0023, 0.7032, 0.7753], ["H", "1a", 0.0353, 0.7453, 0.4613], ["H", "1a", 0.0643, 0.7209, 0.3377], ["H", "1a", 0.0825, 0.3405, 0.7906], ["H", "1a", 0.1022, 0.9295, 0.9671], ["H", "1a", 0.1547, 0.4336, 0.3417], ["H", "1a", 0.2504, 0.3269, 0.7069], ["H", "1a", 0.2587, 0.2045, 0.1471], ["H", "1a", 0.2655, 0.3752, 0.5095], ["H", "1a", 0.3013, 0.5185, 0.7976], ["H", "1a", 0.3664, 0.0049, 0.7802], ["H", "1a", 0.4544, 0.2663, 0.954], ["H", "1a", 0.5222, 0.2041, 0.3733], ["H", "1a", 0.5309, 0.9622, 0.1716], ["H", "1a", 0.5654, 0.8984, 0.7652], ["H", "1a", 0.611, 0.1055, 0.7517], ["H", "1a", 0.6274, 0.8461, 0.2524], ["H", "1a", 0.7001, 0.3776, 0.9306], ["H", "1a", 0.7059, 0.7433, 0.9447], ["H", "1a", 0.7106, 0.3264, 0.0461], ["H", "1a", 0.7689, 0.6284, 0.6697], ["H", "1a", 0.7812, 0.5253, 0.7664], ["H", "1a", 0.8358, 0.7285, 0.1245], ["H", "1a", 0.9052, 0.132, 0.4743], ["O", "1a", 0.0729, 0.0562, 0.2946], ["O", "1a", 0.1268, 0.5579, 0.5967], ["O", "1a", 0.5819, 0.9676, 0.9787], ["O", "1a", 0.6795, 0.4357, 0.2565], ["O", "1a", 0.8116, 0.3035, 0.5919], ["O", "1a", 0.9312, 0.1205, 0.9342], ["N", "1a", 0.012, 0.0136, 0.1858], ["N", "1a", 0.7886, 0.3908, 0.3433], ["Br", "1a", 0.292, 0.6257, 0.0914], ["Br", "1a", 0.4779, 0.8115, 0.4692]]}}, "values": {"formation_energy_eV_per_atom": -0.228, "energy_above_hull_meV_per_atom": 326, "cohesive_energy_eV_per_atom": 4.41, "band_gap_eV": 3.53, "gap_is_direct": false, "least_direct_gap_eV": 3.54, "density_g_per_cm3": 1.79, "volume_Å3_per_atom": 9.3, "magnetic_order": "none", "covalent_groups_of_non_metals_per_formula_unit": {"C8H12BrNO3": 1}, "dimensions_of_bonding": 0, "is_polar": true, "nearest_neighbours_Å": {"C–H": 1.08, "O–N": 1.27, "C–O": 1.42, "C–Br": 1.95}, "neighbours": {"C1, C4, C13 and C16": "1 H at 1.09 Å, 1 O at 1.42 to 1.43 Å and 2 C at 1.48 to 1.54 Å", "C2 and C11": "2 O at 1.42 to 1.44 Å and 2 C at 1.51 to 1.52 Å", "C3 and C14": "1 H at 1.09 Å, 2 C at 1.50 to 1.52 Å and 1 N at 1.51 Å", "C5 and C12": "1 H at 1.09 Å, 1 N at 1.30 Å and 1 C at 1.48 to 1.49 Å (N–C–C 112°)", "C6 and C9": "2 H at 1.08 to 1.09 Å (111 to 112° apart), 1 C at 1.50 Å and 1 Br at 1.95 to 1.96 Å (C–C–Br 108 to 109°)", "C7, C8, C10 and C15": "3 H at 1.09 Å and 1 C at 1.51 to 1.52 Å", "H1, H2, H3, H4, H5, H6, H7, H8, H9, H10, H11, H12, H13, H14, H15, H16, H17, H18, H19, H20, H21, H22, H23 and H24": "1 C at 1.08 to 1.09 Å", "O1 and O4": "1 N at 1.27 Å", "O2, O3, O5 and O6": "2 C at 1.42 to 1.44 Å (108 to 110° apart)", "N1 and N2": "1 O at 1.27 Å and 2 C (1 at 1.30 and 1 at 1.51 Å)", "Br1 and Br2": "1 C at 1.95 to 1.96 Å"}, "lowest_mixture_of_other_formulas": [{"formula": "H2O", "space_group": "R-3", "share_of_atoms": 0.36, "formation_energy_eV_per_atom": -1.067, "structure_is_from": "the Materials Project"}, {"formula": "C", "share_of_atoms": 0.3}, {"formula": "NH4Br", "space_group": "P-43m", "share_of_atoms": 0.24, "formation_energy_eV_per_atom": -0.6, "structure_is_from": "the Materials Project"}, {"formula": "CH4", "space_group": "I-43m", "share_of_atoms": 0.1, "formation_energy_eV_per_atom": -0.258, "structure_is_from": "the Materials Project"}], "energy_above_that_mixture_meV_per_atom": 326}, "measured": ["Measured at an unlisted temperature: a = 5.728 Å, b = 7.539 Å, c = 12.555 Å, α = 101.71°, β = 101.84° and γ = 104.28° (Frey et al., Zeitschrift für Kristallographie - New Crystal Structures 218, 107, 2003; COD 8100276). The relaxed volume is 6.2% smaller. In the measured cell, the relaxed fractional coordinates put every atom but H within 0.17 Å of its measured place, and every H within 0.31 Å. A measured place of H is often rough, above all where it was found with X-rays, which hardly see H and put it too near the atom that it is bonded to. One C atom's 2 nearest C in the measured crystal lie at a mean of 1.48 Å, and in the relaxed one the same atoms lie at a mean of 1.51 Å. Either the calculation or the measurement may be at fault, since published coordinates are often much less sure than the cell."], "notes_on_the_results": {"notes": ["DFT reaches this structure both by itself and after a learned potential has taken the relaxation's first steps. No distortion of lower symmetry was looked for, except any that an order of spins or orbitals brings, so the crystal may be unstable against one.", "Its volume ends 6% smaller than in the measured structure from which it began. The calculation leaves out thermal and zero-point expansion.", "The strongest bonds, judged by their lengths, form separate C₈H₁₂O₃NBr groups, and the shortest contact between those is H–O at 2.20 Å. Between atoms other than H it is C–O at 3.06 Å.", "No moments survive from a start with parallel spins.", "The band gap is indirect, from the zone-boundary point k = (0.5, 0, 0) to the zone-boundary point k = (0.5, −0.5, 0). The least direct gap lies at the zone-boundary point k = (0.5, −0.5, 0). Here k is in the reciprocal axes of the conventional cell."]}, "run_times": {"relaxation_and_ground_state": ["The learned potential PET-MAD, first guess at the structure, which DFT may not use (50 atoms): 60 s on 4 vCPUs (AMD EPYC).", "r²SCAN+rVV10 single point, 2 runs (50 atoms, 24 k-points, spin-polarised): 17 to 19 s each on 16 vCPUs (AMD EPYC).", "r²SCAN+rVV10 relaxation, 3 runs (50 atoms): from 22 s (18 k-points, 10 steps) to 70 s (105 k-points, 2 steps) on 16 vCPUs, summing to 2.1 min.", "r²SCAN+rVV10 single point with band energies, 2 runs (50 atoms, 24 k-points): 17 s (bands at 29 k-points) and 34 s (bands at 111 k-points) on 16 vCPUs (AMD EPYC).", "Together these used 61 vCPU-minutes."]}}